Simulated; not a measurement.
{"formula": "LiSr2BiS4", "space_group": "Imma", "property": "band gap", "method": {"name": "HSE06, without phonons or spin–orbit coupling, but for the values that name the coupling", "program": "dft", "known_error": "In our tests on 56 compounds of Tl, Pb or Bi, HSE06 without spin–orbit coupling missed the measured gap by 0.5 eV on average, and was usually too wide."}, "notes": ["The change that spin–orbit coupling makes to the gap is from HSE06 made self-consistent with it.", "In our tests on 16 gaps under 4 eV, HSE06 with the coupling was 0.2 eV narrower than measured on average, and it can be 1 eV narrower in an ionic crystal.", "Coordinates of k are in the reciprocal axes of the conventional cell."], "values": {"band_gap_eV": 2.7, "gap_type": "indirect, but nearly direct", "valence_top_at": "zone-boundary point k = (0.5, 0, 0.5)", "conduction_bottom_at": "zone-boundary point k = (0, 0.5, 0.5)", "least_direct_gap_eV": 2.72, "least_direct_gap_at": "zone-boundary point k = (0, 0.5, 0.5)", "band_gap_with_spin_orbit_eV": 2.13, "least_direct_gap_with_spin_orbit_eV": 2.14}, "structure": {"cell": {"a": 8.196, "b": 8.358, "c": 11.539}, "sites": [["Li", "4a", 0, 0, 0], ["Sr", "4b", 0, 0, 0.5], ["Sr", "4c", 0.25, 0.25, 0.25], ["Bi", "4d", 0.25, 0.25, 0.75], ["S", "8h", 0, 0.0106, 0.758], ["S", "8i", 0.2425, 0.25, 0.9943]], "relaxed_in": "r²SCAN", "starting_structure": "a calculated one from the Alexandria database"}, "ground_state": {"method": "r²SCAN", "program": "dft", "energy_above_hull_meV_per_atom": 54, "band_gap_eV": 2.27, "band_gap_with_spin_orbit_eV": 1.73, "magnetic_order": "none"}, "run_times": {"this_property": ["HSE06 single point with band energies, 2 runs (16 atoms): 12 s (2×2×2 k-mesh, bands at 1 k-point) and 32 s (3×3×3 k-mesh, bands at 7 k-points) on 16 vCPUs (Intel Xeon).", "HSE06+SOC single point with band energies (16 atoms, 2×2×2 k-mesh, bands at 1 k-point): 90 s on 16 vCPUs (Intel Xeon).", "Together these used 36 vCPU-minutes."]}}